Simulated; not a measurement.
{"formula": "CuZnRhF6", "space_group": "P4_2nm", "property": "spin–orbit splittings at the band edges", "method": {"name": "r²SCAN with spin–orbit coupling", "program": "dft", "known_error": "In our tests on 11 semiconductors with no atom heavier than tellurium, r²SCAN's split-off energies were typically 5% under the measured ones (in Carrier and Wei, arXiv:cond-mat/0403409), while its gaps are usually too narrow, and its spin splittings have had only one test against measurement (Sakano et al., arXiv:1205.3005)."}, "notes": ["The bands, and so the gap, were made self-consistent with spin–orbit coupling, with no atom moved.", "Coordinates of k are in the reciprocal axes of the conventional cell.", "The remaining notes are on the crystal's structure and ground state.", "r²SCAN puts Cu's and Ag's filled d levels too high, so such a compound's gap is typically 1 to 2 eV too narrow, and can close."], "caution": "Some of these results are doubtful; see the notes after them.", "values": {"r²SCAN_gap_without_the_coupling_eV": 0.48, "r²SCAN_gap_with_the_coupling_eV": 0.47, "valence_top_at": "near k = (0.25, 0, 0)", "conduction_bottom_at": "A", "valence_spin_splitting_meV": 12, "conduction_spin_splitting_meV": 0, "conduction_spin_splitting_coefficient_α_eV_Å": 0.09}, "structure": {"cell": {"a": 4.752, "c": 9.571}, "sites": [["Cu", "2a", 0, 0, 0], ["Zn", "2a", 0, 0, 0.3305], ["Rh", "2a", 0, 0, 0.665], ["F", "4c", 0.1915, 0.1915, 0.5018], ["F", "4c", 0.1997, 0.1997, 0.825], ["F", "4c", 0.1996, 0.1996, 0.1688]], "relaxed_in": "r²SCAN", "starting_structure": "a calculated one from the Alexandria database"}, "ground_state": {"method": "r²SCAN", "program": "dft", "energy_above_hull_meV_per_atom": 97, "magnetic_order": "none"}, "notes_on_the_results": {"notes": ["r²SCAN's gap with the coupling, 0.47 eV, is well under HSE06's with spin–orbit coupling, 1.27, which can make the spin splittings many times too large.", "Without the coupling, neither edge is a threefold level that lies clear of the other bands, so no split-off energy is given.", "Spins at the valence edge: the band's two branches lie 12 meV apart. The edge is a valley away from the k-points at which time reversal makes them meet, so it has no linear coefficient. Of such points the band comes nearest to the edge at X, 18 meV lower, near which its branches part by 2αk, with α of 0.05 eV Å along [1 0 0], under 0.05 along [0 0 1], and next to nothing at right angles to both.", "Spins at the conduction edge: the band's two branches lie within 1 meV of each other. Near A they part by 2αk, with a linear coefficient α of 0.09 eV Å across [0 0 1] and next to nothing along it. The spins circle round the point at right angles to k, in Rashba's pattern. Their component along any one axis makes up at most 50% of their squared length, with each direction of k weighted by its splitting squared. Rashba's pattern makes up 100% of the spins' squared length, with the same weights."]}, "run_times": {"this_property": ["r²SCAN+SOC single point with band energies (18 atoms, 64 k-points, with a search for the band edges over many further k-points): 40 s on 16 vCPUs (AMD EPYC)."]}}